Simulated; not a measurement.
{"material": "amorphous Zn₅₆Si₂₄In₁₂Ga₈ oxide", "nominal_atomic_percent": {"Ga": 3.42, "In": 5.13, "O": 57.26, "Si": 10.26, "Zn": 23.93}, "how_its_cells_were_made": "The learned potential PET-MAD-S 1.6 cooled 6 melts of about 99 atoms (starting temperature 3300 to 4000 K) at 73 to 88 K/ps, with its pressure corrected to DFT's, to 45% of their starting temperature, and then to 300 K in a few ps. VASP, in r²SCAN+rVV10 without spin, then relaxed each glass's atoms and volume at 0 K. Springs kept the hot anions from pairing. So fast a quench leaves more disorder than a real glass has, and the composition may really crystallise or unmix.", "cell": "Number 5 of 6. One cell's values scatter about the glass's.", "atoms_in_the_cell": {"Ga": 4, "In": 4, "O": 56, "Si": 10, "Zn": 24}, "structure": {"method": "A learned potential's quench, last relaxed in r²SCAN+rVV10 by our DFT code.", "cubic_cell_side_angstrom": 10.643, "positions_angstrom": {"Ga": [[3.23, 6.23, 5.3], [2.03, 9.18, 4.71], [0.05, 4.65, 9.81], [7.0, 7.89, 2.14]], "In": [[2.69, 2.71, 10.46], [8.52, 10.27, 3.56], [9.15, 5.02, 2.43], [5.61, 5.51, 3.44]], "O": [[3.18, 3.99, 8.89], [9.86, 1.16, 2.11], [1.19, 1.75, 3.56], [0.09, 7.82, 0.75], [9.35, 7.48, 8.56], [7.25, 1.24, 3.39], [4.73, 2.43, 10.34], [2.03, 8.56, 9.82], [3.54, 0.8, 2.1], [3.63, 6.12, 7.07], [9.4, 10.32, 10.01], [3.53, 5.35, 3.72], [1.21, 6.11, 9.52], [7.18, 6.31, 7.72], [7.1, 9.24, 9.68], [7.2, 0.78, 0.53], [5.3, 5.33, 1.4], [1.86, 9.31, 2.84], [9.29, 4.84, 8.36], [0.71, 3.02, 10.16], [0.35, 5.95, 3.11], [8.03, 2.91, 7.11], [5.09, 3.82, 6.8], [1.77, 0.54, 0.0], [9.79, 3.49, 3.64], [1.74, 4.62, 5.7], [2.81, 3.35, 1.83], [7.07, 8.79, 4.1], [8.91, 2.53, 9.61], [7.36, 6.96, 0.52], [3.79, 2.46, 4.21], [1.25, 10.22, 5.94], [1.84, 7.41, 5.1], [7.67, 3.46, 1.77], [5.65, 9.32, 7.16], [6.82, 4.11, 9.31], [0.22, 1.22, 7.68], [9.58, 5.24, 0.44], [3.88, 9.71, 4.68], [8.02, 10.51, 7.08], [8.17, 9.27, 1.59], [7.69, 6.36, 3.18], [5.25, 6.72, 5.13], [2.58, 1.84, 6.46], [2.47, 6.68, 1.07], [9.33, 6.37, 6.07], [5.37, 2.65, 2.23], [5.95, 1.08, 8.4], [4.75, 6.92, 9.56], [4.18, 9.91, 10.15], [2.51, 10.62, 8.24], [5.16, 8.21, 2.1], [9.57, 1.08, 4.75], [6.67, 3.78, 4.18], [5.93, 0.96, 5.83], [9.84, 8.69, 3.99]], "Si": [[1.41, 7.31, 0.0], [1.61, 0.65, 7.05], [10.22, 1.96, 3.53], [8.18, 3.52, 8.59], [3.82, 2.31, 2.61], [6.82, 2.68, 2.98], [2.62, 10.07, 9.76], [7.97, 10.05, 0.15], [8.79, 6.3, 7.6], [6.39, 0.14, 7.17]], "Zn": [[3.16, 5.94, 8.9], [1.98, 3.02, 4.73], [0.41, 5.96, 5.12], [8.71, 9.29, 8.37], [9.12, 7.15, 10.6], [5.9, 3.77, 0.55], [6.46, 2.85, 5.86], [6.53, 6.1, 9.71], [5.55, 5.75, 6.84], [2.13, 5.26, 2.44], [5.31, 8.68, 8.98], [9.23, 1.37, 6.6], [5.15, 2.95, 8.5], [8.66, 2.07, 0.83], [4.05, 0.91, 5.35], [8.48, 7.49, 4.67], [3.04, 3.9, 6.98], [0.37, 7.93, 2.7], [1.48, 0.43, 2.05], [4.4, 6.95, 0.86], [5.5, 0.68, 10.3], [5.5, 8.67, 5.25], [4.0, 9.62, 2.65], [10.55, 1.25, 9.62]]}}, "density": {"method": "The volume that VASP's r²SCAN+rVV10 gave after the learned potential's quench.", "known_error": "It was 4% from the measured density (root mean square) in 45 oxide glasses and dense films.", "g_per_cm3": 4.8}, "thermal_conductivity": {"method": "Calculated by the harmonic theory of Allen and Feldman, in r²SCAN+rVV10 without spin, by our plane-wave PAW DFT code. That relaxed the cell's atoms again at its volume, to 0.003 eV/Å, and found its force constants by perturbation theory, at 500 eV and Γ. They were interpolated to 4×4×4 wavevectors, with the long-ranged forces of the Born charges. A mode's diffusivity sums its couplings to the others by the heat flux, and we gave that sum's delta function a Gaussian's standard deviation of 1.1 meV, which is four spacings of the lower half of the modes. The modes have Bose–Einstein statistics, and the structure is frozen at every temperature. Anharmonicity, the long free paths of sound waves, any electrons' heat and a film's interfaces are left out.", "known_error": "It usually reads low, and it failed its check on films. For about 55 bulk oxide glasses at room temperature, it gave a median 0.8 of the measured value, and 0.65 to 1.1 for eight in ten. About a quarter of those were measured as diffusivities, which we multiplied by our own heat capacities. For 19 oxide and nitride films the median was 0.8 too, but that range was 0.5 to 1.6, and it predicted the changes between one laboratory's films no better than assuming none. In–Zn and In–Ga–Zn oxides read 0.45 to 0.75, and no oxide of Hf or Zr could be checked. Other temperatures are nearly unchecked, and the cold values can be much lower still, as Si₃N₄'s was at 100 K.", "at_300_k_w_per_m_k": 0.672, "along_x_y_and_z_at_300_k_w_per_m_k": [0.644, 0.709, 0.663], "by_temperature_w_per_m_k": {"100 K": 0.408, "150 K": 0.52, "200 K": 0.591, "250 K": 0.639, "300 K": 0.672, "400 K": 0.714, "500 K": 0.737, "600 K": 0.752}}, "dielectric_response": {"method": "Perturbation theory in r²SCAN+rVV10 by our DFT code, on a shifted 2×2×2 mesh, with the ions' part from the harmonic modes at Γ. One soft mode can dominate that part in a cell.", "known_error": "These weren't themselves checked against measurements. In 356 oxide cells both constants were a median 2% above those of a method in VASP, whose static constant erred by about 25% against measured oxides. That one was 1.6 to 1.8 times too high for five of nine films with much La or Zr, and only 0.4 to 0.6 of the four highest measured constants, those of Nb₂O₅, SrTa₂O₆, LaLuO₃ and a bismuth borate.", "electronic_dielectric_constant": 3.41, "static_dielectric_constant": 10.0, "mean_born_charges_e": {"Ga": 2.84, "In": 3.14, "O": -1.9, "Si": 3.2, "Zn": 2.1}}, "run_times": ["r²SCAN+rVV10 relaxation, perturbation theory with a field and Allen–Feldman sums in our DFT code (98 atoms): 513 s on 16 vCPUs (AMD EPYC)."]}